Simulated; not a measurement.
{"material": "amorphous Nb₀.₈Hf₀.₂O₂.₄ on GaN", "family": "amorphous insulators on GaN and silicon carbide", "design": {"channel": "GaN", "host": "Nb", "guest": "Hf", "share": 0.2, "nitrogen": 0}, "what": "one cell of amorphous Nb₀.₈Hf₀.₂O₂.₄", "formula": "Hf6Nb24O72", "method": "Quenched from the melt with the learned potential PET-MAD, which also gave the vibrations, and relaxed with its cell in r²SCAN (our DFT code). The gap with vibrations is from one snapshot, so its difference from the gap at rest is noisy. A gap is at Γ. It passes over one filled level for every 20 anions, and up to as many empty ones that are spread over fewer than ten atoms. Our DFT code is version 0.2.0, and VASP is version 6.6.1, in our patched build r10. PET-MAD gives forces in two ways, as the gradient of its energy and by a quicker direct prediction, which needn't agree with it. This cell was quenched with the gradient, and the glasses in the method's own check against measurements with the direct forces. The optical permittivity is from r²SCAN in VASP.", "check_against_measurements": {"summary": "Barriers for holes were compared with 18 photoemission values from three groups, mostly of simple oxides on GaN. A change of insulator within one group's values was 0.63 eV off, against 1.03 eV for predicting no change, but among the metal oxides alone it was hardly better than predicting no change. Barriers for electrons failed the same check (1.6 eV off, no better than no change), and oxynitrides, the interface's own dipole and the other properties are unchecked.", "properties": {"barrier for holes": {"bar": "missed, with an error in a change of 0.63 eV, where 0.5 was allowed and predicting no change gives 1.03", "least_change_taken_as_resolved": "0.65 eV"}}, "failed": {"barrier for electrons": "an error in a change of 1.63 eV, against a bar of 0.50 and 1.60 for predicting no change"}}, "known_limit": "Against 12 measured cases on GaN and SiC, ten of this method's conduction edges were within about 0.8 eV, as often high as low. MgO's was about 3 eV too low, and that of an oxide of Al and Ti 1.5 eV too high. So a change in the barrier for electrons between insulators was no better than predicting none.", "caveats": ["By our own rule, a cell is partly crystallised if its cations' strongest Bragg peak is over half a perfect crystal's. Glassy ones have 0.15 to 0.4 of it, and some lie between.", "The hybrid's gaps of these glasses can miss those of real films by about 2 eV either way. Silica's is 9.9 eV against a measured 8.9 (Afanas'ev and Stesmans, 2000), and MgO's barriers on GaN are 2.3 eV for holes and 0.1 for electrons, against a measured 1.2 and 2.8 (Supardan and colleagues, 2019)."], "quench_ps": 14.1, "partly_crystallised": false, "density_g_cm3": 4.456, "optical_permittivity_zz": 3.924, "gap_ev": {"r2scan": 3.502, "hse06": 4.524, "dielectric_dependent_pbe0": 5.331, "dielectric_dependent_pbe0_with_vibrations": 5.08}, "cations": {"Hf": {"anions_around": 6.0, "median_bond_angstrom": 2.082}, "Nb": {"anions_around": 5.125, "median_bond_angstrom": 1.904}}, "largest_force_left_ev_angstrom": 0.048, "structure_from_learned_potential": {"lattice_angstrom": [[11.893, 0.0, 0.0], [0.0, 11.893, 0.0], [0.0, 0.0, 11.893]], "sites_fractional": [["O", 0.29, 0.6509, 0.4664], ["O", 0.3967, 0.5476, 0.1285], ["O", 0.3963, 0.9307, 0.843], ["O", 0.9115, 0.562, 0.2998], ["Nb", 0.4233, 0.1719, 0.5109], ["Nb", 0.0021, 0.5634, 0.8792], ["O", 0.3345, 0.6511, 0.7845], ["Nb", 0.1005, 0.9417, 0.7279], ["O", 0.5252, 0.7647, 0.776], ["O", 0.3055, 0.098, 0.4308], ["Nb", 0.5375, 0.8959, 0.1395], ["O", 0.2394, 0.3255, 0.7885], ["O", 0.5983, 0.4987, 0.1325], ["O", 0.138, 0.5743, 0.2158], ["O", 0.1935, 0.84, 0.7998], ["Nb", 0.2336, 0.1901, 0.8578], ["Nb", 0.874, 0.7942, 0.0225], ["Nb", 0.0482, 0.8435, 0.2514], ["O", 0.4171, 0.4726, 0.6171], ["Nb", 0.7991, 0.237, 0.1314], ["O", 0.7834, 0.6753, 0.0614], ["O", 0.0942, 0.7621, 0.3765], ["O", 0.6564, 0.3872, 0.9497], ["Hf", 0.4862, 0.462, 0.9841], ["O", 0.3974, 0.9391, 0.2046], ["O", 0.0892, 0.5228, 0.9997], ["O", 0.8688, 0.4876, 0.9207], ["O", 0.5028, 0.7425, 0.2054], ["O", 0.453, 0.3093, 0.0446], ["O", 0.5385, 0.08, 0.4531], ["O", 0.8521, 0.795, 0.3099], ["O", 0.9539, 0.9523, 0.7864], ["O", 0.5985, 0.6006, 0.9429], ["Hf", 0.7773, 0.5561, 0.6616], ["O", 0.3289, 0.8282, 0.6106], ["O", 0.9579, 0.2091, 0.1089], ["O", 0.319, 0.487, 0.9404], ["O", 0.7807, 0.8463, 0.8897], ["O", 0.1712, 0.1295, 0.2359], ["O", 0.5519, 0.2809, 0.5715], ["O", 0.5949, 0.8244, 0.473], ["Nb", 0.5181, 0.5924, 0.2364], ["Nb", 0.5581, 0.4001, 0.6641], ["Hf", 0.2328, 0.5072, 0.0887], ["O", 0.5768, 0.8267, 0.0038], ["O", 0.8375, 0.9166, 0.1065], ["O", 0.8046, 0.1221, 0.2451], ["Nb", 0.8086, 0.9716, 0.284], ["O", 0.3957, 0.1513, 0.2373], ["Nb", 0.0611, 0.4862, 0.3193], ["Nb", 0.3345, 0.473, 0.4664], ["O", 0.1165, 0.9144, 0.58], ["O", 0.763, 0.9881, 0.4283], ["O", 0.3908, 0.1438, 0.6588], ["O", 0.81, 0.1527, 0.7802], ["O", 0.9708, 0.9733, 0.2939], ["O", 0.7254, 0.3916, 0.7335], ["O", 0.0081, 0.7708, 0.1155], ["Nb", 0.7871, 0.9897, 0.787], ["Hf", 0.7441, 0.5055, 0.0353], ["O", 0.4472, 0.5281, 0.3622], ["O", 0.7524, 0.9457, 0.6472], ["O", 0.1525, 0.1948, 0.9936], ["Hf", 0.3089, 0.4848, 0.7633], ["O", 0.1339, 0.5372, 0.7819], ["O", 0.7365, 0.6645, 0.7712], ["O", 0.8111, 0.3925, 0.1404], ["O", 0.2194, 0.3535, 0.1353], ["Nb", 0.11, 0.2376, 0.1476], ["O", 0.1617, 0.0853, 0.761], ["O", 0.3747, 0.1482, 0.8928], ["O", 0.0361, 0.3479, 0.2582], ["O", 0.9405, 0.5305, 0.7079], ["O", 0.2842, 0.8901, 0.3937], ["O", 0.6672, 0.6138, 0.3116], ["O", 0.2192, 0.4766, 0.6014], ["Nb", 0.3554, 0.8026, 0.7585], ["O", 0.0221, 0.4946, 0.4813], ["O", 0.9715, 0.712, 0.9014], ["Nb", 0.8069, 0.6567, 0.3648], ["O", 0.6353, 0.2406, 0.1885], ["Nb", 0.29, 0.0193, 0.2899], ["O", 0.6542, 0.9229, 0.2338], ["O", 0.8203, 0.6393, 0.5201], ["O", 0.1758, 0.9189, 0.2123], ["O", 0.1057, 0.6983, 0.5972], ["O", 0.5297, 0.972, 0.6514], ["Nb", 0.2197, 0.7845, 0.4888], ["Nb", 0.6351, 0.7388, 0.8757], ["Nb", 0.7135, 0.2695, 0.8421], ["Nb", 0.5016, 0.1891, 0.1322], ["O", 0.5793, 0.2229, 0.7931], ["Hf", 0.4876, 0.0593, 0.7875], ["O", 0.6334, 0.5112, 0.5857], ["O", 0.7563, 0.1964, 0.9887], ["O", 0.4776, 0.4329, 0.8099], ["O", 0.5338, 0.0487, 0.0679], ["O", 0.21, 0.4482, 0.3783], ["Nb", 0.0786, 0.552, 0.6174], ["O", 0.6419, 0.0116, 0.8435], ["Nb", 0.6249, 0.9555, 0.5259], ["O", 0.3722, 0.3191, 0.4585]]}, "structure_after_r2scan": {"lattice_angstrom": [[11.932, 0.091, 0.217], [0.091, 11.655, -0.15], [0.217, -0.15, 11.939]], "sites_fractional": [["O", 0.2804, 0.6442, 0.4697], ["O", 0.3919, 0.5544, 0.1311], ["O", 0.3973, 0.9334, 0.8322], ["O", 0.9023, 0.5781, 0.3169], ["Nb", 0.429, 0.1598, 0.5021], ["Nb", 0.005, 0.5675, 0.8844], ["O", 0.3437, 0.6464, 0.7677], ["Nb", 0.1065, 0.9348, 0.7229], ["O", 0.5317, 0.7614, 0.7776], ["O", 0.3034, 0.0881, 0.4309], ["Nb", 0.537, 0.8977, 0.1452], ["O", 0.2298, 0.3244, 0.7986], ["O", 0.5929, 0.4951, 0.1295], ["O", 0.1316, 0.5869, 0.2238], ["O", 0.2015, 0.8348, 0.7924], ["Nb", 0.2341, 0.1864, 0.8645], ["Nb", 0.8704, 0.7986, 0.0265], ["Nb", 0.038, 0.8425, 0.259], ["O", 0.4151, 0.4492, 0.6154], ["Nb", 0.7969, 0.2443, 0.1273], ["O", 0.7736, 0.6816, 0.0597], ["O", 0.0883, 0.7685, 0.3854], ["O", 0.6552, 0.3876, 0.9399], ["Hf", 0.4814, 0.4634, 0.9822], ["O", 0.388, 0.9398, 0.1883], ["O", 0.0883, 0.5324, 0.0048], ["O", 0.874, 0.4856, 0.9225], ["O", 0.5059, 0.7459, 0.2141], ["O", 0.4503, 0.31, 0.0444], ["O", 0.5369, 0.0506, 0.4488], ["O", 0.8468, 0.8053, 0.316], ["O", 0.9568, 0.9398, 0.7753], ["O", 0.5935, 0.6019, 0.9455], ["Hf", 0.783, 0.546, 0.6654], ["O", 0.3385, 0.8278, 0.5999], ["O", 0.9575, 0.2148, 0.1109], ["O", 0.3161, 0.4954, 0.9421], ["O", 0.7795, 0.8497, 0.8923], ["O", 0.1675, 0.1336, 0.2428], ["O", 0.5544, 0.2703, 0.5522], ["O", 0.6549, 0.7964, 0.4629], ["Nb", 0.5148, 0.5899, 0.2382], ["Nb", 0.5527, 0.3837, 0.6615], ["Hf", 0.2294, 0.5163, 0.0935], ["O", 0.5751, 0.8305, 0.0067], ["O", 0.8324, 0.9278, 0.1086], ["O", 0.7992, 0.1336, 0.2456], ["Nb", 0.8029, 0.9824, 0.2846], ["O", 0.3959, 0.152, 0.2434], ["Nb", 0.0474, 0.5012, 0.3248], ["Nb", 0.3247, 0.4613, 0.4615], ["O", 0.1318, 0.9267, 0.5727], ["O", 0.7623, 0.0099, 0.4341], ["O", 0.3967, 0.1353, 0.6497], ["O", 0.8201, 0.1439, 0.7773], ["O", 0.9647, 0.983, 0.2925], ["O", 0.7498, 0.3779, 0.7289], ["O", 0.9963, 0.7704, 0.1222], ["Nb", 0.792, 0.9821, 0.7825], ["Hf", 0.7394, 0.509, 0.0284], ["O", 0.4415, 0.521, 0.3599], ["O", 0.7584, 0.934, 0.6425], ["O", 0.1577, 0.188, 0.0039], ["Hf", 0.3081, 0.4795, 0.7642], ["O", 0.1375, 0.5463, 0.7853], ["O", 0.7436, 0.6558, 0.7807], ["O", 0.8071, 0.4025, 0.1362], ["O", 0.2132, 0.3594, 0.135], ["Nb", 0.1058, 0.2423, 0.1549], ["O", 0.1614, 0.0786, 0.7711], ["O", 0.3799, 0.1531, 0.8847], ["O", 0.0264, 0.3577, 0.2638], ["O", 0.9472, 0.535, 0.7126], ["O", 0.2891, 0.8786, 0.3804], ["O", 0.6623, 0.6077, 0.3123], ["O", 0.2178, 0.4703, 0.6032], ["Nb", 0.3631, 0.8011, 0.7456], ["O", 0.0235, 0.5092, 0.4875], ["O", 0.9725, 0.721, 0.9053], ["Nb", 0.7829, 0.6746, 0.381], ["O", 0.6339, 0.252, 0.1882], ["Nb", 0.2845, 0.0193, 0.2882], ["O", 0.649, 0.9325, 0.2423], ["O", 0.8137, 0.635, 0.5278], ["O", 0.1675, 0.9148, 0.2195], ["O", 0.106, 0.7134, 0.6103], ["O", 0.5403, 0.954, 0.6452], ["Nb", 0.2191, 0.7876, 0.4854], ["Nb", 0.6364, 0.7395, 0.8778], ["Nb", 0.7187, 0.2657, 0.8343], ["Nb", 0.5018, 0.1956, 0.1373], ["O", 0.5851, 0.2281, 0.7718], ["Hf", 0.4917, 0.0589, 0.7777], ["O", 0.6335, 0.5027, 0.6036], ["O", 0.7614, 0.1996, 0.9846], ["O", 0.4733, 0.4263, 0.8101], ["O", 0.5395, 0.0537, 0.0731], ["O", 0.2042, 0.4468, 0.3757], ["Nb", 0.0833, 0.562, 0.6226], ["O", 0.6431, 0.0151, 0.8346], ["Nb", 0.641, 0.9392, 0.522], ["O", 0.3699, 0.307, 0.4492]]}, "run_times": ["r²SCAN and HSE06 on the channel's crystal in our DFT code (4 atoms): 11 s on 16 vCPUs (Intel Xeon).", "melt and quench of the insulator on the channel with PET-MAD, 10 runs (279 atoms): 1,127 to 3,699 s each on 16 vCPUs (AMD EPYC).", "r²SCAN relaxation of the stack in our DFT code, 10 runs (369 atoms): 445 to 781 s each on 16 vCPUs (AMD EPYC, Intel Xeon).", "melt, quench and vibrations of the glass with PET-MAD, on its energy's gradient, 6 runs (102 atoms): 3,603 to 4,443 s each on 4 vCPUs (AMD EPYC).", "r²SCAN relaxation of the glass in our DFT code, 6 runs (102 atoms): 138 to 469 s each on 16 vCPUs (AMD EPYC, Intel Xeon).", "levels of the glass in our DFT code, once with HSE06 and twice with dielectric-dependent PBE0, 6 runs (102 atoms): 282 to 791 s each on 16 vCPUs (AMD EPYC, Intel Xeon)."]}